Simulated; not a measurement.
{"material": "amorphous SiO₂/largely crystalline HfO₂ with an oxide layer of 50% Cs and 50% Sc", "family": "dipole layers between amorphous silica and largely crystalline hafnia", "design": {"dopant": "Cs", "codopant": "Sc", "share": 50}, "added_cations_1e14_per_cm2": {"Cs": 3.63, "Sc": 3.63}, "method": "Learned potentials made this structure. NEP89 quenched the two films, and PET-MAD relaxed them, and then, with every mass set to 25 u, melted the middle of the stack at 5000 K, held it at 3200 K for 4.5 ps, cooled it to 1400 K in 9 ps and then to 100 K, and relaxed it. r²SCAN at 500 eV (PAW, Γ point, dipole correction) then relaxed it for up to 12 steps, towards 0.12 eV/Å. Atoms tagged 0 stayed where the potentials put them, and those tagged 2 moved as one body. The undoped stacks' and crystalline oxides' values were calculated beforehand in the DFT code, with the same PAW files. A threshold shift is the vacuum step of a blank, which is the same stack with a layer of HfO₂, less this stack's.", "check_against_measurements": "This method missed its check: for six elements, differences between mean shifts were 0.32 V off, where 0.25 was allowed and predicting no change gives 0.44. That supports a large change's direction, and not its size. The other quantities are unchecked. No measured shift was compared for Cs. Measured with Sc alone, in other stacks: −0.05 V for a whole film of its oxide, with fixed charge taken out (Adachi et al., ECS Transactions 11(4), 157, 2007).", "limits": "There is no silicon channel, gate metal or fixed charge, and the layer was put at the interface by hand. The potentials have no explicit long-range electrostatics. PET-MAD's energies favour large dipoles more than r²SCAN's do, so it probably exaggerates differences between layers. The slab's free faces can set its gap. The melt's height is fixed by an assumed volume for each oxide, which the added thickness mostly repeats.", "note": "This is one small glass. Its step scatters from glass to glass by 0.6 to 1.2 V, depending on the layer, so only the mean of many is a prediction. A state's shares are as the DFT code divides it among the atoms, and another division would give other shares.", "zero_of_the_shifts": "The blank only adds HfO₂ to HfO₂, which should shift nothing, yet its vacuum step lies 0.26 ± 0.05 V from that of the stack with no layer, for an unknown cause. So the zero of these shifts is unsure by about that much, and those from the blank were mostly more negative than the measured ones.", "threshold_shift_of_all_cells_V": {"mean": -1.004, "standard_error": 0.094, "cells": 127, "mean_from_the_stack_with_no_layer": -0.738}, "r2SCAN": {"vacuum_step_hafnia_less_silica_eV": -0.329, "slab_gap_eV": 3.645, "highest_filled_state_shares": {"O": 0.95, "Si": 0.0, "Hf": 0.03, "Sc": 0.01, "Cs": 0.0}, "lowest_empty_state_shares": {"O": 0.67, "Si": 0.15, "Hf": 0.04, "Sc": 0.03, "Cs": 0.12}, "threshold_shift_V": -0.762, "largest_force_left_eV_per_angstrom": 0.688, "dopants": {"Cs": {"effective_coordination_number": 4.51, "oxygen_bond_angstrom": 3.062, "share_of_its_oxygens_on_Si": 0.33, "share_of_its_oxygens_on_Hf": 0.6}, "Sc": {"effective_coordination_number": 4.31, "oxygen_bond_angstrom": 2.018, "share_of_its_oxygens_on_Si": 0.06, "share_of_its_oxygens_on_Hf": 0.88}}, "Si_O_Si_bridges": 48, "oxygens_on_one_Si": 1, "O_O_bonds": 0}, "structure_from_the_learned_potentials": {"cell_angstrom": [10.5, 10.5, 30.0], "elements": "O O O Si O O Si Si O O O O O O Si O O Si Si O O O Si O O Si Si Si Si O O O Si Si O O O O O O O O O Si O Si O O O O O O Si Si Si O Si O Si O Si O O Si O Si Si O O O O O O O Hf Hf O O O Hf O O O Hf O Hf Hf O O O O Hf O Hf O O Hf O Hf O Hf O O Hf O Hf O O O O O O Hf O O O O Hf Hf Hf O O O O O Hf O Hf O O O Hf Hf Hf O O Hf O Hf O O O O O O Sc O O Cs O O Cs Sc O Sc O Cs Sc O Cs", "tags": "0101010001001100011110011111000000101000011100110011001110000000111100112121111221111222211111112111122221221222211122112221111212112112212211211111111111111111", "positions_angstrom": [[1.491, 1.993, 8.954], [2.275, 3.992, 10.615], [9.067, 2.102, 5.449], [4.673, 9.232, 11.846], [9.126, 8.83, 7.606], [2.726, 5.728, 12.293], [10.117, 4.784, 8.33], [3.852, 3.66, 6.618], [1.049, 8.034, 7.673], [4.815, 8.717, 10.313], [8.272, 7.332, 5.606], [5.706, 0.946, 8.176], [7.354, 2.141, 9.911], [0.335, 10.105, 9.215], [5.2, 6.271, 7.232], [8.322, 10.027, 5.411], [3.523, 3.583, 8.178], [0.728, 0.973, 9.956], [2.098, 4.152, 12.533], [0.406, 4.171, 12.363], [8.827, 8.808, 11.886], [2.605, 4.09, 5.705], [10.39, 8.672, 8.609], [1.722, 0.679, 11.222], [9.216, 6.181, 11.86], [8.449, 2.063, 11.126], [7.601, 9.843, 11.556], [9.69, 4.657, 11.468], [1.323, 4.971, 6.08], [8.034, 4.657, 5.802], [4.728, 7.453, 6.226], [4.507, 6.543, 8.68], [7.152, 0.854, 8.927], [3.943, 8.838, 6.522], [2.578, 7.444, 10.233], [4.949, 4.838, 6.528], [10.019, 4.686, 9.902], [9.481, 3.463, 7.626], [6.614, 1.457, 5.73], [8.233, 0.871, 7.708], [0.058, 4.29, 5.34], [7.366, 10.068, 9.941], [2.996, 2.645, 12.592], [3.829, 7.89, 9.321], [1.112, 4.947, 7.708], [1.286, 8.006, 6.06], [9.889, 1.666, 10.547], [3.796, 1.954, 10.182], [4.82, 10.1, 6.095], [6.773, 6.34, 7.493], [8.469, 3.576, 11.736], [10.054, 7.706, 9.859], [9.26, 3.594, 6.009], [5.319, 1.043, 6.585], [2.715, 2.987, 9.451], [3.596, 8.206, 12.538], [3.153, 1.398, 11.573], [9.29, 6.03, 7.691], [9.034, 8.709, 5.982], [0.013, 8.662, 5.332], [8.076, 6.075, 6.609], [2.578, 8.879, 5.672], [1.52, 6.485, 5.583], [8.101, 0.973, 6.085], [6.26, 9.255, 12.309], [2.42, 7.234, 11.856], [9.892, 7.629, 11.461], [0.869, 7.724, 12.168], [3.565, 8.89, 8.101], [4.25, 2.17, 6.189], [4.158, 0.246, 12.136], [7.953, 0.852, 12.12], [7.047, 5.415, 23.961], [7.879, 2.169, 18.684], [4.334, 5.652, 24.061], [4.235, 5.381, 20.351], [3.226, 3.521, 17.514], [5.4, 1.751, 18.381], [5.502, 5.217, 18.386], [4.451, 1.749, 24.101], [8.358, 0.3, 24.103], [10.136, 6.253, 15.633], [7.667, 4.172, 20.81], [9.654, 8.729, 20.303], [1.976, 4.221, 14.172], [7.116, 7.342, 23.275], [1.552, 3.608, 22.492], [5.413, 7.365, 24.494], [0.132, 3.532, 24.08], [9.128, 3.27, 15.49], [2.583, 7.322, 17.032], [3.98, 5.537, 16.86], [0.135, 8.256, 18.421], [1.838, 7.341, 19.238], [8.539, 1.313, 21.692], [5.225, 3.647, 20.614], [9.709, 9.122, 23.896], [0.595, 3.995, 17.061], [6.586, 7.093, 18.302], [7.99, 7.608, 16.997], [10.134, 1.355, 19.89], [8.175, 8.1, 24.668], [8.462, 6.225, 22.13], [9.325, 5.152, 23.655], [5.842, 1.999, 22.668], [1.628, 3.928, 18.865], [2.865, 2.159, 23.019], [5.045, 5.439, 22.246], [10.165, 3.444, 19.681], [2.48, 5.065, 23.498], [3.129, 0.041, 24.26], [8.634, 9.056, 22.186], [6.536, 3.921, 22.513], [0.397, 5.746, 18.968], [3.524, 9.685, 21.926], [8.427, 7.141, 19.594], [10.408, 6.812, 24.141], [4.324, 8.979, 23.73], [9.316, 3.078, 17.428], [4.702, 8.868, 20.459], [4.782, 3.699, 24.576], [5.642, 0.06, 24.221], [8.17, 3.339, 23.559], [8.674, 10.248, 19.41], [5.847, 9.13, 18.506], [9.272, 5.35, 20.34], [3.036, 7.07, 21.053], [9.536, 1.844, 23.438], [8.413, 4.963, 18.165], [0.357, 0.394, 24.048], [2.456, 4.25, 20.816], [6.799, 0.413, 18.955], [6.978, 0.159, 22.595], [9.635, 6.631, 17.475], [1.846, 1.934, 19.308], [3.028, 7.392, 23.956], [1.838, 0.263, 22.527], [5.54, 7.084, 20.138], [1.444, 6.87, 22.749], [5.949, 8.813, 22.328], [0.54, 1.908, 21.924], [0.09, 5.037, 22.026], [0.986, 8.838, 22.864], [5.967, 0.1, 20.676], [3.198, 8.96, 19.126], [6.492, 3.575, 19.14], [5.206, 7.25, 16.828], [4.806, 4.924, 15.307], [7.07, 6.407, 14.486], [0.58, 10.204, 20.681], [10.198, 1.366, 17.864], [0.481, 9.894, 15.914], [3.893, 8.812, 17.219], [0.464, 7.301, 20.906], [0.264, 4.438, 15.135], [2.921, 5.656, 18.82], [4.974, 2.214, 14.923], [3.402, 1.596, 18.059], [3.393, 0.144, 16.704], [5.466, 4.604, 10.885]]}, "structure_after_r2SCAN": {"cell_angstrom": [10.5, 10.5, 30.0], "elements": "O O O Si O O Si Si O O O O O O Si O O Si Si O O O Si O O Si Si Si Si O O O Si Si O O O O O O O O O Si O Si O O O O O O Si Si Si O Si O Si O Si O O Si O Si Si O O O O O O O Hf Hf O O O Hf O O O Hf O Hf Hf O O O O Hf O Hf O O Hf O Hf O Hf O O Hf O Hf O O O O O O Hf O O O O Hf Hf Hf O O O O O Hf O Hf O O O Hf Hf Hf O O Hf O Hf O O O O O O Sc O O Cs O O Cs Sc O Sc O Cs Sc O Cs", "tags": "0101010001001100011110011111000000101000011100110011001110000000111100112121111221111222211111112111122221221222211122112221111212112112212211211111111111111111", "positions_angstrom": [[1.491, 1.993, 8.954], [2.449, 3.979, 10.597], [9.067, 2.102, 5.449], [4.703, 9.227, 11.824], [9.126, 8.83, 7.606], [2.598, 5.849, 12.053], [10.117, 4.784, 8.33], [3.852, 3.66, 6.618], [1.049, 8.034, 7.673], [4.864, 8.675, 10.31], [8.272, 7.332, 5.606], [5.706, 0.946, 8.176], [7.459, 2.126, 9.9], [0.272, 10.137, 9.11], [5.2, 6.271, 7.232], [8.322, 10.027, 5.411], [3.523, 3.583, 8.178], [0.748, 0.923, 9.924], [2.29, 4.152, 12.35], [0.607, 4.169, 12.417], [8.795, 8.77, 11.88], [2.605, 4.09, 5.705], [10.39, 8.672, 8.609], [1.789, 0.402, 11.067], [9.371, 6.158, 11.914], [8.514, 2.054, 11.138], [7.606, 9.842, 11.55], [9.856, 4.621, 11.525], [1.323, 4.971, 6.08], [8.034, 4.657, 5.802], [4.728, 7.453, 6.226], [4.507, 6.543, 8.68], [7.152, 0.854, 8.927], [3.943, 8.838, 6.522], [2.517, 7.649, 10.17], [4.949, 4.838, 6.528], [10.09, 4.67, 9.92], [9.481, 3.463, 7.626], [6.614, 1.457, 5.73], [8.233, 0.871, 7.708], [0.058, 4.29, 5.34], [7.343, 10.064, 9.941], [2.714, 2.434, 12.507], [3.842, 7.894, 9.313], [1.112, 4.947, 7.708], [1.286, 8.006, 6.06], [9.971, 1.623, 10.62], [3.787, 1.832, 10.149], [4.82, 10.1, 6.095], [6.773, 6.34, 7.493], [8.644, 3.534, 11.824], [10.051, 7.708, 9.856], [9.26, 3.594, 6.009], [5.319, 1.043, 6.585], [2.789, 2.923, 9.44], [3.59, 8.23, 12.509], [3.113, 1.254, 11.512], [9.29, 6.03, 7.691], [9.034, 8.709, 5.982], [0.013, 8.662, 5.332], [8.076, 6.075, 6.609], [2.578, 8.879, 5.672], [1.52, 6.485, 5.583], [8.101, 0.973, 6.085], [6.276, 9.233, 12.313], [2.364, 7.367, 11.772], [9.908, 7.648, 11.459], [0.854, 7.903, 12.162], [3.565, 8.89, 8.101], [4.25, 2.17, 6.189], [4.205, 0.228, 12.139], [7.971, 0.841, 12.124], [8.947, 5.533, 24.354], [9.504, 2.313, 18.707], [6.235, 5.77, 24.454], [6.04, 5.443, 20.779], [5.016, 3.572, 17.91], [7.112, 1.725, 19.03], [7.278, 5.195, 18.79], [6.352, 1.867, 24.493], [10.259, 0.418, 24.496], [11.927, 6.58, 16.025], [9.476, 4.306, 21.141], [11.511, 8.91, 20.72], [2.907, 4.376, 13.881], [9.017, 7.46, 23.668], [3.453, 3.726, 22.885], [7.314, 7.483, 24.887], [2.033, 3.65, 24.473], [10.748, 3.672, 15.945], [4.48, 7.451, 17.397], [5.721, 5.716, 17.277], [2.021, 8.438, 18.831], [3.679, 7.467, 19.702], [10.448, 1.451, 22.098], [6.99, 3.714, 21.106], [11.61, 9.24, 24.289], [2.415, 4.211, 17.354], [8.501, 7.005, 18.74], [9.807, 7.811, 17.445], [12.125, 1.483, 20.258], [10.076, 8.218, 25.06], [10.362, 6.343, 22.523], [11.225, 5.27, 24.048], [7.742, 2.116, 23.06], [3.43, 4.055, 19.191], [4.766, 2.276, 23.412], [6.946, 5.557, 22.639], [11.922, 3.584, 19.973], [4.381, 5.182, 23.891], [5.03, 0.159, 24.653], [10.534, 9.174, 22.579], [8.437, 4.038, 22.906], [2.216, 5.893, 19.344], [5.442, 9.801, 22.286], [10.277, 7.334, 20.03], [12.308, 6.93, 24.534], [6.225, 9.097, 24.123], [11.075, 3.298, 17.854], [6.682, 9.034, 20.83], [6.682, 3.817, 24.968], [7.543, 0.178, 24.614], [10.07, 3.457, 23.952], [10.601, 10.475, 19.783], [7.709, 9.231, 18.851], [11.111, 5.504, 20.755], [4.802, 7.068, 21.483], [11.437, 1.962, 23.83], [10.157, 5.283, 18.546], [2.258, 0.512, 24.441], [4.266, 4.303, 21.135], [8.69, 0.479, 19.228], [8.879, 0.277, 22.988], [11.476, 6.887, 17.894], [3.626, 2.032, 19.67], [4.928, 7.51, 24.349], [3.739, 0.38, 22.92], [7.345, 7.176, 20.477], [3.345, 6.987, 23.142], [7.85, 8.931, 22.72], [2.449, 2.036, 22.296], [1.966, 5.127, 22.392], [2.887, 8.956, 23.256], [8.034, 0.148, 21.028], [5.101, 9.024, 19.554], [8.163, 3.556, 19.578], [7.104, 7.245, 17.264], [5.985, 5.17, 15.475], [8.863, 6.2, 15.097], [2.504, 10.312, 21.069], [12.01, 1.599, 18.182], [2.212, 9.984, 16.281], [5.822, 8.92, 17.646], [2.277, 7.442, 21.307], [1.849, 4.745, 15.508], [4.73, 5.774, 19.197], [5.269, 2.459, 14.975], [5.201, 1.653, 18.457], [5.224, 0.214, 17.08], [5.625, 5.734, 12.942]]}, "run_times": ["melt and quench of 2 cells with the learned potential PET-MAD, 64 runs (160 atoms): 2,066 to 4,854 s each on 4 vCPUs (AMD EPYC, Intel Xeon).", "r²SCAN relaxation, 127 runs (160 atoms): 124 to 1,353 s each on 16 vCPUs (AMD EPYC, Intel Xeon).", "HSE06 single point, 4 runs (160 atoms): 469 to 1,361 s each on 16 vCPUs (AMD EPYC, Intel Xeon)."]}